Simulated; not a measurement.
{"formula": "SrLaScO4", "space_group": "I4mm", "property": "relaxed structure and formation energy", "method": {"name": "r²SCAN", "program": "dft", "known_error": "On oxides and halides in our tests, it missed measured formation enthalpies by 0.07 eV per atom and volumes by 1% on average. Its competing phases and elements may have used any of our builds. Put on one zero, their energies agreed within 0.13 meV per atom in nine of ten, but about one magnetic run in fifty ended in another state."}, "notes": ["A learned potential took the relaxation's first steps, and DFT finished it. No distortion of lower symmetry was looked for, except any that an order of spins or orbitals brings, so the crystal may be unstable against one.", "The hull is built from a list of measured and predicted phases of these elements, in the same method. Most of those were relaxed by a learned potential and then loosely by DFT, which in a few left the potential's cell as it was.", "In our tests the cohesive energies of 22 transition metals missed by 0.4 eV per atom on average, and a compound carries its elements' errors in proportion.", "A label such as O1 counts that element's sites, in the structure's order.", "The relaxed crystal is itself among the listed phases, one from the Materials Project.", "The gap in r²SCAN is typically 20 to 30% too narrow, by our tests."], "values": {"formation_energy_eV_per_atom": -3.546, "energy_above_hull_meV_per_atom": 42, "cohesive_energy_eV_per_atom": 6.56, "band_gap_eV": 3.77, "gap_is_direct": false, "least_direct_gap_eV": 3.79, "density_g_per_cm3": 5.45, "volume_Å3_per_atom": 14.59, "magnetic_order": "none", "dimensions_of_bonding": 3, "is_polar": true, "nearest_neighbours_Å": {"Sc–O": 2.02, "La–O": 2.3, "Sr–O": 2.36}, "neighbours": {"Sr": "9 O (1 at 2.36, 4 at 2.77 and 4 at 2.88 Å)", "La": "9 O (1 at 2.30, 4 at 2.63 and 4 at 2.87 Å)", "Sc": "6 O (4 at 2.02, 1 at 2.15 and 1 at 2.18 Å) [ScO₆ octahedron, angles 86 to 94°]", "O1": "1 Sc at 2.15 Å, 1 La at 2.30 Å and 4 Sr at 2.88 Å", "O2": "1 Sc at 2.18 Å, 1 Sr at 2.36 Å and 4 La at 2.87 Å", "O3": "2 Sc at 2.02 Å (172° apart), 2 La at 2.63 Å and 2 Sr at 2.77 Å"}, "shortest_distances_of_other_pairs_Å": {"Sr–Sc": 3.35, "La–Sc": 3.39, "Sr–La": 3.58}, "lowest_mixture_of_other_formulas": [{"formula": "LaScO3", "space_group": "Pnma", "share_of_atoms": 0.714, "formation_energy_eV_per_atom": -3.833, "structure_is_from": "the Materials Project"}, {"formula": "SrO", "space_group": "Fm-3m", "share_of_atoms": 0.286, "formation_energy_eV_per_atom": -2.976, "structure_is_from": "the Materials Project"}], "energy_above_that_mixture_meV_per_atom": 42}, "structure": {"cell": {"a": 4.031, "c": 12.572}, "sites": [["Sr", "2a", 0, 0, 0], ["La", "2a", 0, 0, 0.2851], ["Sc", "2a", 0, 0, 0.6395], ["O", "2a", 0, 0, 0.4684], ["O", "2a", 0, 0, 0.8126], ["O", "4b", 0, 0.5, 0.1506]], "relaxed_in": "r²SCAN", "before_relaxation": {"source": "a calculated one from the Materials Project", "space_group": "I4mm", "cell": {"a": 4.071, "c": 12.605}, "sites": [["Sr", "2a", 0, 0, 0], ["La", "2a", 0, 0, 0.2848], ["Sc", "2a", 0, 0, 0.6402], ["O", "2a", 0, 0, 0.4663], ["O", "2a", 0, 0, 0.8125], ["O", "4b", 0, 0.5, 0.1498]]}}, "notes_on_the_results": {"notes": ["Through its 9 O, Sr shares faces with 4 Sr, 1 La and 4 Sc, edges with 4 La, and corners with 4 Sr, 4 La and 1 Sc. Through its 9 O, La shares faces with 1 Sr, 4 La and 4 Sc, edges with 4 Sr, and corners with 4 Sr, 4 La and 1 Sc. Through its 6 O, Sc shares faces with 4 Sr and 4 La, and corners with 1 Sr, 1 La and 4 Sc (Sc–O–Sc 172°).", "The formation energy is relative to fcc Sr (ferromagnetic in r²SCAN, unlike the real metal; the moments lower that metal by about 8 meV per Sr atom), double hcp La, hcp Sc (ferromagnetic in r²SCAN, unlike the real metal; the moments lower that metal by about 40 meV per Sc atom) and O₂ molecules.", "Another structure of this formula, one from the Materials Project in space group Cmc2_1, lies 9 meV per atom below the crystal. That structure has a formation energy of −3.555 eV per atom and 14.7 Å³ per atom, and is listed with 14 atoms in its primitive cell. On its own mesh of k-points, that structure's gap is 4.2 eV in r²SCAN.", "No moments survive from a start with parallel spins.", "The band gap is indirect, from a point near k = (0.18, 0, 0) to the zone-boundary point k = (0, 0, 1). The least direct gap lies at the zone-boundary point k = (0, 0, 1). Here k is in the reciprocal axes of the conventional cell."]}, "run_times": {"relaxation_and_ground_state": ["The learned potential PET-MAD, first guess at the structure, which DFT may not use (7 atoms): 13 s on 4 vCPUs (AMD EPYC).", "r²SCAN single point, 2 runs (7 atoms): 9 s (100 k-points, spin-polarised) and 10 s (400 k-points) on 4 vCPUs (AMD EPYC).", "r²SCAN relaxation (7 atoms, 100 k-points, 6 steps): 14 s on 4 vCPUs (AMD EPYC).", "r²SCAN single point with band energies, 3 runs (7 atoms, 100 k-points): from 6 s (bands at 10 k-points) to 10 s (bands at 61 k-points) on 4 vCPUs (AMD EPYC), summing to 23 s.", "Together these used 4.6 vCPU-minutes."]}}